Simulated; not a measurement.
{"film": "amorphous In–Ga–Zn oxide (In:Ga:Zn = 2:1:1)", "defect": "one H in an oxygen vacancy", "method": "Plane-wave PAW DFT in VASP 6.6.1, with the potentials In_d, Ga_d_GW, Zn, O and H, at 450 eV, in a periodic amorphous cell of about 72 metal atoms, made self-consistent at the one k-point (¼, ¼, ¼). Each run begins with a rough one in PBEsol, which in a charged cell gives a BRMIX warning, as it starts from neutral atoms. Every run is a single point at a structure that r²SCAN relaxed in our DFT code, in a cell that a learned potential had quenched. A defect's structure is a minimum from a search about one site. It needn't be the lowest there, nor its charge the stable one. The cell has one defect for about 100 O, and a uniform background cancels any charge. Its O are matched to the perfect film's by the least movement, which also names any vacant site, and a distance from the defect is from the nearest of that site and its H. r²SCAN and LAK are meta-GGAs, and HSE06 is a screened hybrid. A shift is a core electron's binding energy, as XPS sees it, less its element's mean in the perfect cell. An initial-state shift has no hole, and is that of the depth of r²SCAN's 1s level, for the metals too. A shift with the hole comes from the cost in total energy of taking an electron from one atom's O 1s, In 3d, Ga 2p or Zn 2p shell and out of the cell, while the valence electrons relax, without spin, and the atoms and the other core electrons are held. That cost less the 1s level's depth is set against its mean over eight O, or two atoms of that metal, drawn at random from the perfect cell, and the difference is added to the initial-state shift. A defect's cell is aligned with the perfect one on the levels of the half of the atoms that lie furthest from the defect. The atoms described are any hydroxyl's O, the nearest metal to any H on metal and, where electrons are trapped, the nearby metal or pair of metals whose spheres gain most s electrons in r²SCAN. Beside an H, those must also match the metals that hold the electrons in our DFT code. If that leaves no O or no metal, the most changed one is added, which is that within 4 Å whose 1s level the defect moves most, up or down. In, Ga and Zn count as bonded to O within 2.65, 2.35 and 2.5 Å, and to H within 2.45, 2.2 and 2.25, and H to O within 1.3.", "film's_making": "The film is modelled by 8 cubic, periodic and stoichiometric cells of 171 atoms, with no surface and no hydrogen of their own. A learned potential cooled each from a melt, at 10 K/ps from 1,900 to 700 K, at no pressure. r²SCAN relaxed the cells to zero pressure, though a cube keeps a shear stress of about 1 GPa, and aged them: it put a vacancy (neutral, and +2) or a proton at each O, or a hydride beside each metal atom, relaxed, undid that and relaxed again, and kept any form that was over 0.04 eV lower with no O–O or metal–metal bond. A wider search can still find lower ones. A sputtered or ALD film isn't made so, and its structure may differ.", "known_errors": "An initial-state shift can have the wrong sign beside a defect: in our first 450 or so defects, r²SCAN's hole added 0.4 to 1.0 eV at a hydroxyl, and took 0.3 to 1.0 eV from a metal with trapped electrons, 0.2 ± 0.1 from a hydride's metal and 0.1 ± 0.2 from an O beside a vacancy. Beside a charged defect that was alone, with no free carriers, the shifts would be roughly 0.2 eV higher for each positive charge and lower for each negative one, which can be 100% of them, and that isn't added. The few drawn atoms leave the zero of the shifts with a hole unsure by about 0.04 eV, or 8% of a shift of 0.5 eV. In five defects' cells, a cutoff of 600 eV or four k-points moved r²SCAN's shifts by at most 0.01 eV, or 2% of their mean size. Between gases, such shifts were within about 5% of those of PySCF with all electrons, though each metal had only two or three gases. No larger cell was tried, and no second code has repeated a film.", "lab_check": "Against hydroxyls' measured O 1s shifts in eight crystalline hydroxides and oxyhydroxides, r²SCAN's were 14% (0.16 eV) off on average, mostly too small, which passes our bar of 25%. LAK's and HSE06's were 12% off. In amorphous InGaZnO₄, ZnGa₂O₄ and ZnAl₂O₄, seven separations of O 1s from a metal's line, less the same in that metal's own oxide, were 92% (0.23 eV) off in r²SCAN, which misses that bar, though the sources themselves scatter by 0.1 to 0.3 eV. The shifts of metal–metal bonds in GaSe and InSe had the right sign and were 33% too small, but are too few for a test. No shift at a vacancy or a hydride was checked.", "series": "XPS shifts: single H atoms in oxygen vacancies in amorphous In–Ga–Zn oxide (In:Ga:Zn = 2:1:1)", "cell": {"name": "cell 3, site 115", "atoms_with_no_defect": "In36 Ga18 Zn18 O99", "side_Å": 13.0, "film's_density_g/cm³": 6.1}, "charge": "−1", "hydrogen_is": "H on metal", "metals_about_the_vacant_site_in_the_perfect_film": "In3Zn", "atoms_within_4_Å_of_the_defect_or_described_below,_by_their_numbers_in_this_cell,_xyz_in_Å": "the vacant site: 0.17 -0.82 -0.42; H 170: 0.00 0.00 0.00; In 29: 1.09 1.29 0.55; Zn 58: -1.87 0.11 0.17; In 13: -0.13 -2.67 0.31; In 3: 0.76 -1.75 -2.16; O 164: -1.55 1.77 -0.90; O 153: -1.71 -1.47 1.37; O 131: 0.51 0.67 2.60; O 103: 2.71 -1.71 -1.26; O 156: -0.14 -0.31 -3.29; O 154: 1.32 2.10 -1.59; Zn 54: -0.54 -0.98 2.84; O 89: 1.04 -2.23 2.15; O 92: 2.93 0.35 1.09; In 20: -0.38 1.68 -2.77; O 87: -3.27 -0.37 -1.18; Zn 65: 2.33 -0.73 2.64; O 81: -3.19 1.48 1.15; O 150: -0.64 -3.14 -3.31; O 111: 0.98 -4.42 0.43; O 165: 2.10 3.05 0.90; O 100: -1.90 -4.09 0.16; In 22: -2.02 3.33 0.47; In 0: 4.14 -0.89 -0.05", "about_this_form": ["In r²SCAN this form's highest filled level lies over the conduction edge or within 0.3 eV of it, so in a larger cell the band may take its electrons.", "Its H is bonded as at charge +1, and metals nearby trap the two further electrons. Except in Ga-rich films with no In, such forms nearly always lie over their site's form at +1 in HSE06, even with the Fermi level at the conduction edge.", "The film doesn't go back once this defect is undone, so its changes include a lasting rearrangement."], "atoms": [{"line": "O 1s of atom 87", "is": "the most changed O within 4 Å", "neighbours_(and_how_many_O_each_metal_has)": "Ga at 1.83 Å (4 O), Zn at 2.01 Å (4 O), In at 2.16 Å (6 O), In at 2.51 Å (6 O)", "from_the_defect_Å": 3.5, "in_the_perfect_film": "Ga at 1.87 Å (4 O), Zn at 1.92 Å (4 O), In at 2.11 Å (5 O), In at 2.54 Å (6 O)", "moved_from_there_Å": 0.04, "initial-state_shift_in_r²SCAN_eV": 0.2, "of_which_the_change_from_the_perfect_film_eV": -0.53, "shift_with_the_hole_eV": {"r²SCAN": 0.37, "LAK": 0.38, "HSE06": 0.35}}, {"line": "In 3d of atom 29", "is": "the nearest metal to an H on metal", "neighbours": "O at 2.06, 2.14, 2.21 and 2.30 Å; H at 1.78 Å; nearest metal In at 3.14 Å", "from_the_defect_Å": 1.78, "in_the_perfect_film": "O at 2.14, 2.20, 2.21, 2.24, 2.25 and 2.26 Å; nearest metal Zn at 3.01 Å", "moved_from_there_Å": 0.33, "initial-state_shift_in_r²SCAN_eV": 0.18, "of_which_the_change_from_the_perfect_film_eV": 0.28, "shift_with_the_hole_eV": {"r²SCAN": -0.02, "LAK": -0.06, "HSE06": -0.05}}, {"line": "In 3d of atom 3", "is": "a metal with a share of the trapped electrons", "neighbours": "O at 2.04, 2.15, 2.28 and 2.29 Å; nearest metal In at 2.78 Å", "from_the_defect_Å": 2.05, "in_the_perfect_film": "O at 2.07, 2.09, 2.18, 2.25, 2.25 and 2.32 Å; nearest metal In at 3.18 Å", "moved_from_there_Å": 0.18, "s_electrons_gained_in_r²SCAN": 0.13, "initial-state_shift_in_r²SCAN_eV": 0.04, "of_which_the_change_from_the_perfect_film_eV": 0.4, "shift_with_the_hole_eV": {"r²SCAN": -0.39, "LAK": -0.47, "HSE06": -0.45}}, {"line": "In 3d of atom 13", "is": "a metal with a share of the trapped electrons", "neighbours": "O at 2.08, 2.23, 2.24 and 2.28 Å; nearest metal In at 2.78 Å", "from_the_defect_Å": 2.01, "in_the_perfect_film": "O at 2.05, 2.06, 2.16, 2.17 and 2.26 Å; nearest metal Zn at 2.97 Å", "moved_from_there_Å": 0.38, "s_electrons_gained_in_r²SCAN": 0.12, "initial-state_shift_in_r²SCAN_eV": 0.1, "of_which_the_change_from_the_perfect_film_eV": -0.17, "shift_with_the_hole_eV": {"r²SCAN": -0.36, "LAK": -0.43, "HSE06": -0.43}}], "other_atoms_within_4_Å": {"columns": "the atom (and its neighbours), its distance from the defect in Å, its initial-state shift in r²SCAN, and the change in that from the perfect film, in eV", "rows": ["Zn 58 (4 O and 1 H, was 4 O) 1.88 0.50 0.28", "O 164 (In3Zn, was In2Zn) 2.52 -0.23 -0.21", "O 153 (In2Zn2) 2.63 0.46 -0.22", "O 131 (InGaZn2) 2.73 0.00 -0.35", "O 103 (In3) 2.82 -0.50 0.08", "O 156 (In3) 2.93 -0.47 0.08", "O 154 (In3Zn) 2.94 -0.20 -0.17", "Zn 54 (4 O) 3.05 -0.17 -0.33", "O 89 (InZn4, was InZn3) 3.06 0.02 -0.48", "O 92 (In3Zn) 3.15 -0.11 -0.02", "In 20 (5 O, was 4 O) 3.26 -0.31 -0.22", "Zn 65 (5 O, was 4 O) 3.60 -0.01 -0.18", "O 81 (In2GaZn, was In3Ga) 3.70 0.17 -0.09", "O 150 (In4) 3.79 0.00 0.18", "O 111 (InGaZn2, was In3Ga) 3.79 -0.62 -0.42", "O 165 (In3) 3.81 -0.54 0.21", "O 100 (In4) 3.92 0.13 -0.16", "In 22 (6 O) 3.92 0.05 0.22", "In 0 (5 O) 3.99 0.04 -0.03"]}, "initial-state_shifts_in_r²SCAN_of_the_cell's_98_O": {"mean_change_from_the_perfect_film_of_the_14_within_4_Å_eV": -0.15, "greatest_eV": {"here": 0.96, "at_the_same_sites_in_the_perfect_film": 0.96}, "number_over_+0.8_eV": {"here": 1, "at_the_same_sites_in_the_perfect_film": 1}}, "rough_addition_to_the_shifts_beside_the_defect_if_it_were_alone,_with_no_background_or_free_carriers,_as_a_point_charge_in_the_film's_calculated_static_permittivity_eV": -0.19, "mean_seconds_for_one_hole_on_16_vCPUs,_with_the_last_two_starting_from_r²SCAN's_orbitals": {"the start in PBEsol": 254, "r²SCAN": 474, "LAK": 547, "HSE06": 2615}, "run_times": ["r²SCAN ground state, with core levels and field gradients, in VASP, 2 runs (171 atoms): 623 to 829 s each on 16 vCPUs (AMD EPYC, Intel Xeon).", "single points with a core hole in r²SCAN, then LAK, then HSE06, in VASP, 4 runs (171 atoms): 3,403 to 4,665 s each on 16 vCPUs (AMD EPYC, Intel Xeon).", "LAK ground state, with core levels and field gradients, in VASP (171 atoms): 1,112 s on 16 vCPUs (AMD EPYC).", "HSE06 ground state, with core levels and field gradients, in VASP (171 atoms): 2,751 s on 16 vCPUs (AMD EPYC)."]}